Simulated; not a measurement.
{"formula": "YRh3Sn2", "space_group": "P6/mmm", "property": "Mössbauer parameters", "of": {"nucleus": "119Sn"}, "method": {"name": "r²SCAN", "program": "dft", "known_error": "In our tests its isomer shifts missed 27 measured ones by 0.12 mm/s on average, and its splittings were typically a quarter off, and too large for tin(II)."}, "notes": ["The parameters are for atoms at rest. Velocities are for the γ ray of 23.87 keV. The splitting has the sign of eQVzz, for the excited level's tabulated quadrupole moment Q of −132 mb (Stone, IAEA, INDC(NDS)-0833, 2021).", "The isomer shift is against CaSnO₃ or SnO₂, from the density at the nucleus by a straight line that is fitted to the measured shifts of 27 sites. How well it ranks similar crystals hasn't been tested.", "Spin–orbit coupling is left out, which can move the gradients at and beside Sn. In our tests it moved some heavy elements' by next to nothing, and Bi's in Bi₂Se₃ by over half."], "values": {"sites": {"Sn": {"isomer_shift_mm_per_s": 1.56, "quadrupole_splitting_mm_per_s": 1.4, "Vzz_1e21_V_per_m2": -16.9, "asymmetry": 0, "Vzz_axis": "along c"}}}, "structure": {"cell": {"a": 5.733, "c": 4.075}, "sites": [["Y", "1a", 0, 0, 0], ["Rh", "3g", 0.5, 0, 0.5], ["Sn", "2c", "1/3", "2/3", 0]], "relaxed_in": "r²SCAN", "starting_structure": "a calculated one from the Alexandria database"}, "ground_state": {"method": "r²SCAN", "program": "dft", "energy_above_hull_meV_per_atom": 89, "magnetic_order": "none"}, "notes_on_the_results": {"notes": ["By Löwdin's projections, Sn's valence shell holds 1.29 s and 2.81 p electrons, of which the p orbital along the axis of Vzz holds 0.99 electrons, and the two across it 0.91 each on average. These counts move charge from anions to cations, so they compare only between sites with like neighbours, and to about 0.03 electron. In our tests an imbalance of under 0.2 electron followed the gradient poorly. In a few test crystals an s electron was worth about +3.6 mm/s of shift, and a p electron −0.4."]}, "run_times": {"this_property": ["r²SCAN single point with electric field gradients, 2 runs (6 atoms): 26 s (1,936 k-points) and 50 s (3,920 k-points) on 4 vCPUs (Intel Xeon).", "r²SCAN single point (6 atoms, 972 k-points): 20 s on 4 vCPUs (Intel Xeon).", "Together these used 6.4 vCPU-minutes."]}}